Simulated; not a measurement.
{"formula": "Rb2Sn2SbAs", "space_group": "P3m1", "property": "refractive index and optical absorption", "method": {"name": "r²SCAN+rVV10 by independent particles, moved to HSE06's gap, without excitons, local fields, phonons or spin–orbit coupling", "program": "dft", "known_error": "In our tests on 54 crystals with direct gaps over 1.2 eV, it missed the refractive index measured below the gap by 3% on average, while Abbe numbers were about a quarter too high, and absorption near the edge was often only half the measured."}, "notes": ["If p, d or f levels of Sb form a band edge, spin–orbit coupling mixes them, which can shrink the spread between polarisations.", "Coordinates of k are in the reciprocal axes of the conventional cell."], "caution": "Some of these results are doubtful; see the notes after them.", "values": {"refractive_index_at_long_wavelengths": 3.23, "electronic_permittivity": 10.4, "refractive_index_at_589_nm": 3.87, "refractive_index_at_589_nm_by_polarisation": {"across c": 4.24, "along c": 3.0}, "birefringence_at_long_wavelengths": 0.34, "birefringence_at_589_nm": 1.239, "abbe_number": null, "onset_of_direct_absorption_at_1_per_μm_eV": 0.58, "onset_above_band_gap_eV": 0.07, "onset_of_direct_absorption_at_10_per_μm_eV": 1.94, "direct_absorption_at_589_nm_per_μm": 17, "efficiency_of_an_ideal_solar_cell_0.5_μm_thick_by_direct_absorption_percent": 13.0}, "structure": {"cell": {"a": 4.293, "c": 13.374}, "sites": [["Rb", "1a", 0, 0, 0], ["Rb", "1b", "1/3", "2/3", 0.4823], ["Sn", "1c", "2/3", "1/3", 0.2713], ["Sn", "1c", "2/3", "1/3", 0.7877], ["Sb", "1a", 0, 0, 0.6795], ["As", "1b", "1/3", "2/3", 0.1773]], "relaxed_in": "r²SCAN+rVV10", "starting_structure": "a calculated one from the Open Quantum Materials Database"}, "ground_state": {"method": "r²SCAN+rVV10", "program": "dft", "energy_above_hull_meV_per_atom": 13, "magnetic_order": "none"}, "notes_on_the_results": {"notes": ["Every transition is moved up by 0.09 eV, which makes the least direct gap 0.58 eV, as in HSE06. The band gap in HSE06 is 0.51 eV, and without phonons nothing is absorbed between the two.", "The transition across r²SCAN+rVV10's least direct gap, at a point near k = (0.03, 0, 0), is allowed: its Kane energy 2|p|²/m is 1.34 eV, as a mean over polarisations (0.55 across c and 2.9 along c).", "Some polarisation reaches 1 per μm at 0.58 eV, and at 0.73 eV all of them do, a spread of 0.15 eV. By axis, it is first reached at 0.73 eV across c and 0.58 eV along c.", "Up to 8 eV, the mean ε₂, smoothed by 0.1 eV, has peaks of 1.4 at 0.7 eV, 17 at 3.2 eV and 2.9 at 6.8 eV.", "Light of 589 nm lies above the direct gap, so the index there is the real part of a complex one, which we haven't tested and which can change fast with the wavelength. The mean index doesn't rise from 656 nm to 486, where it is 3.87 and 3.82, so it has no Abbe number.", "Sunlight (AM1.5G) offers 66.5 mA/cm² above the band gap of 0.51 eV, of which a film 500 nm thick on a mirror, with no reflection at its front, absorbs 57.4 by direct transitions. With only the radiative loss of a perfect absorber with that gap, a film's efficiency would be 13.0%.", "Spin–orbit coupling, which is left out, narrows the least direct gap by 0.12 eV, and may move the onsets by as much.", "The onsets share the error of HSE06's gap. In our tests on 27 semiconductors to which it gave under 1 eV, HSE06 missed the measured gap by 0.2 eV on average.", "The remaining notes are on the crystal's structure and ground state.", "In r²SCAN+rVV10, a gap as narrow as this crystal's is often half the real one, or less."]}, "run_times": {"this_property": ["HSE06 single point with band energies (6 atoms, 98 k-points, bands at 5 k-points): 63 s on 16 vCPUs (Intel Xeon).", "r²SCAN+rVV10 single point with independent-particle optics (6 atoms, 192 k-points, 75 bands, k·p interpolation between the k-points): 27 s on 4 vCPUs (AMD EPYC).", "r²SCAN+rVV10 single point with independent-particle optics (6 atoms, 192 k-points, 1 k-point for the optics, 9 empty bands): 19 s on 4 vCPUs (AMD EPYC).", "Together these used 20 vCPU-minutes."]}}